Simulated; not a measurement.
{"formula": "C6H14Cl2MnN2O4", "space_group": "P2_1", "property": "Bader charges", "method": {"name": "r²SCAN+rVV10, with Bader's analysis of the density", "program": "our DFT code", "known_error": "In our tests on over 100 crystals, our DFT code's and VASP's mean charges of an element differed by 0.01 e in the median, and by about 0.3 e at most, in perchlorates, where our DFT code's match a calculation with all the electrons."}, "notes": ["Sites are numbered by element in the order of the structure's list, and are given only where an element's atoms differ by 0.05 e or more.", "A Bader charge is not an oxidation state: in a salt it's usually smaller, and in an alloy it also counts how the atoms share the space.", "Our own script averages the atoms' charges, and gives any maximum of the density on a bond between two like atoms of a non-metal or metalloid to those atoms.", "The remaining notes are on the crystal's structure and ground state.", "Without a U, the gap in r²SCAN+rVV10 of a compound with moments on an open d shell can be several times too narrow.", "r²SCAN+rVV10 can choose the wrong magnetic order, or give one to a crystal that really has none."], "caution": "The crystal's structure or ground state is in some doubt; see the notes after the results.", "values": {"mean_charges_e": {"N": -1.33, "H": 0.26, "Mn": 1.53, "C": 0.67, "O": -1.24, "Cl": -0.76}, "charges_of_unlike_sites_e": {"H1": 0.05, "H2": 0.05, "H3": 0.47, "H4": 0.05, "H5": 0.04, "H6": 0.5, "H7": 0.06, "H8": 0.47, "H9": 0.65, "H10": 0.08, "H11": 0.06, "H12": 0.62, "H13": 0.01, "H14": 0.47, "C1": 1.53, "C2": -0.03, "C3": 0.52, "C4": -0.04, "C5": 0.5, "C6": 1.55, "O1": -1.28, "O2": -1.26, "O3": -1.2, "O4": -1.23}, "mean_basin_volumes_Å3": {"N": 17.3, "H": 4.7, "Mn": 10.6, "C": 7.2, "O": 15.9, "Cl": 32.7}}, "structure": {"cell": {"a": 6.235, "b": 11.425, "c": 8.156, "beta": 99.32}, "sites": [["N", "2a", 0.1287, 0, 0.3651], ["N", "2a", 0.391, 0.8729, 0.0588], ["H", "2a", -0.0133, 0.2209, 0.2044], ["H", "2a", 0.0283, 0.783, 0.5989], ["H", "2a", 0.0881, -0.0039, 0.2396], ["H", "2a", 0.173, 0.1319, 0.0141], ["H", "2a", 0.2583, 0.7858, 0.7583], ["H", "2a", 0.266, 0.9585, 0.4224], ["H", "2a", 0.2674, 0.5636, 0.7504], ["H", "2a", 0.2432, 0.9116, 0.0271], ["H", "2a", 0.266, 0.0708, 0.7111], ["H", "2a", 0.2562, 0.2564, 0.7871], ["H", "2a", 0.3223, 0.2541, 0.1031], ["H", "2a", 0.4155, 0.7124, 0.5496], ["H", "2a", 0.4539, 0.1168, 0.095], ["H", "2a", 0.5225, 0.9067, 0.0166], ["Mn", "2a", 0.2766, 0.549, 0.2881], ["C", "2a", 0.0054, 0.5512, 0.5485], ["C", "2a", 0.1184, 0.734, 0.7028], ["C", "2a", 0.1968, 0.6175, 0.6441], ["C", "2a", 0.3308, 0.1753, 0.0293], ["C", "2a", 0.3847, 0.2028, 0.8581], ["C", "2a", 0.4007, 0.768, 0.13], ["O", "2a", 0.0231, 0.0507, 0.6079], ["O", "2a", 0.2423, 0.7231, 0.1811], ["O", "2a", 0.3518, 0.6336, 0.5363], ["O", "2a", 0.4091, 0.0967, 0.7707], ["Cl", "2a", 0.1228, 0.4618, 0.0219], ["Cl", "2a", 0.421, 0.3721, 0.4465]], "relaxed_in": "r²SCAN+rVV10", "starting_structure": "a measured one from the Crystallography Open Database"}, "ground_state": {"method": "r²SCAN+rVV10", "program": "our DFT code", "energy_above_hull_meV_per_atom": 132, "magnetic_order": "antiferromagnetic", "kind_of_order_is_decided_in_this_method": false}, "notes_on_the_results": {"notes": ["The remaining notes are on the crystal's structure and ground state.", "The magnetic order is undecided, since the lowest states are too close to rank with confidence.", "The gap depends on the order: in r²SCAN+rVV10 and on the same k-points, another state, with a net moment of 5.0 μB per formula unit, has a gap that is 0.07 eV narrower."]}, "run_times": {"this_property": ["Our DFT code, r²SCAN+rVV10 single point with Bader charges (58 atoms, 72 k-points, spin-polarised): 2.2 min on 16 vCPUs (AMD EPYC)."]}}